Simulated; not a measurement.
{"formula": "Cu2InAlSe2S2", "space_group": "P1", "property": "elastic stiffness", "method": {"name": "r²SCAN, from the stresses under strains of about 1% with the atoms relaxed, at 0 K", "program": "dft", "known_error": "In our tests of r²SCAN on semiconductors and insulators without moments, the bulk modulus was typically 6% from the measured one (167 crystals), and the shear modulus 4%, mostly too high (57)."}, "notes": ["The constants are the independent ones, in Voigt's notation, with x along a and y in the plane of a and b.", "The first three moduli are a polycrystal's, as Hill's means of Reuss's and Voigt's bounds, and they give the sound speeds and the Debye temperature. The hydrostatic bulk modulus is a single crystal's, in the limit of zero pressure. The minimum conductivity is Cahill's estimate of what vibrations alone would carry in the same solid fully disordered, at high temperature, and isn't the crystal's.", "An elastically stable crystal can still have unstable vibrations.", "The remaining notes are on the crystal's structure and ground state.", "r²SCAN puts Cu's and Ag's filled d levels too high, so such a compound's gap is typically 0.6 to 1.1 eV too narrow, and can close."], "structure": {"cell": {"a": 5.549, "b": 5.551, "c": 6.771, "alpha": 114.16, "beta": 113.85, "gamma": 89.99}, "sites": [["Cu", "1a", 0, 0, 0], ["Cu", "1a", 0.2832, 0.7797, 0.4997], ["In", "1a", 0.7431, 0.2795, 0.4994], ["Al", "1a", 0.5016, 0.5426, 0.9993], ["Se", "1a", 0.1521, 0.1461, 0.7635], ["Se", "1a", 0.8877, 0.4157, 0.2354], ["S", "1a", 0.3633, 0.8808, 0.2343], ["S", "1a", 0.6178, 0.6704, 0.7644]], "relaxed_in": "r²SCAN", "starting_structure": "a calculated one from the Open Quantum Materials Database"}, "values": {"bulk_modulus_GPa": 72.7, "shear_modulus_GPa": 29.2, "young_modulus_GPa": 77.1, "poisson_ratio": 0.32, "elastically_stable": true, "elastic_constants_GPa": {"C11": 96.4, "C12": 58.9, "C13": 61.7, "C22": 96.2, "C23": 61.5, "C33": 97.4, "C44": 41.1, "C55": 41.1, "C66": 38.9, "C14": 0.0, "C15": 0.3, "C16": 0.5, "C24": -1.3, "C25": 0.1, "C26": -0.7, "C34": -1.3, "C35": 0.2, "C36": 0.0, "C45": 0.0, "C46": -0.6, "C56": 0.8}, "density_g_per_cm3": 4.78, "hydrostatic_bulk_modulus_GPa": 72.7, "bulk_modulus_bounds_GPa": [72.7, 72.7], "shear_modulus_bounds_GPa": [26.9, 31.4], "universal_anisotropy_index": 0.84, "bulk_over_shear_modulus": 2.49, "young_moduli_along_x_y_z_GPa": [50.3, 50.4, 48.5], "linear_compressibilities_along_x_y_z_per_TPa": [4.73, 4.78, 4.26], "longitudinal_sound_speed_km_per_s": 4.83, "transverse_sound_speed_km_per_s": 2.47, "mean_sound_speed_km_per_s": 2.77, "debye_temperature_K": 297, "minimum_lattice_thermal_conductivity_W_per_m_K": 0.71}, "ground_state": {"method": "r²SCAN", "program": "dft", "energy_above_hull_meV_per_atom": 42, "magnetic_order": "none"}, "run_times": {"this_property": ["r²SCAN relaxation in a fixed cell for the elastic constants, 8 runs (8 atoms, 336 k-points): from 29 s (3 steps) to 2.7 min (5 steps) on 16 vCPUs, summing to 8.6 min.", "r²SCAN relaxation in a fixed cell for the elastic constants, 5 runs (8 atoms, 336 k-points): from 79 s to 2.9 min (both of those: 4 steps) on 4 vCPUs, summing to 11 min.", "Together these used 3.0 vCPU-hours."]}}